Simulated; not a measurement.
{"formula": "NaLiSi2O5·2H2O", "space_group": "C2/c", "property": "Seebeck coefficient against doping and temperature", "of": {"carriers": "electrons"}, "method": {"name": "Boltzmann equation at a constant relaxation time, on HSE06's bands with spin–orbit coupling, as our own script fitted them to its levels and r²SCAN's", "program": "The DFT code and BoltzTraP2 26.3.1", "known_error": "In our only tests with gaps over 1 eV in r²SCAN, on three oxides and TiCoSb, whose gaps reach 2.2 eV, it fell short of all 14 measured coefficients, typically by a third."}, "notes": ["BoltzTraP2 interpolated the bands from 136 k-points that symmetry leaves distinct, and misses further points near the edges by about 1 meV.", "Each mass is that of one parabolic band with as many electrons and the same conductivity or Seebeck coefficient.", "The values without an axis are for grains of all orientations side by side. In so low a symmetry the axes are the conductivity's principal ones, which are found anew at each doping and temperature.", "While one sign of carrier conducts, the coefficient depends on how the relaxation time changes with energy, and not on its length. The second set of values has scattering in proportion to the density of states, which in doped crystals missed measurements by more, nearly always falling short, and sometimes had the wrong sign.", "The highest power factor is sought among the dopings of 10¹⁷ to 10²¹ per cm³ that give the coefficient the carriers' own sign, and leave the Fermi level within 0.5 eV of the gap.", "Doping only moves the Fermi level in the static crystal's bands, which is crude at 10²¹ per cm³. Phonon drag and polarons are left out, and whether the crystal can be so doped or so heated isn't calculated.", "The remaining notes are on the crystal's structure and ground state.", "The gap in r²SCAN is typically 20 to 30% too narrow, by our tests."], "caution": "Some of these results are doubtful; see the notes after them.", "values": {"net_doping_per_cm3": [1e+18, 1e+19, 1e+20, 1e+21], "seebeck_coefficient_microvolt_per_K": {"300 K": [-408, -217, -70, null], "600 K": [-498, -302, -127, null], "900 K": [-552, -355, -170, null]}, "seebeck_coefficient_with_scattering_by_density_of_states_microvolt_per_K": {"300 K": [-359, -174, -46, null], "600 K": [-450, -256, -91, null], "900 K": [-503, -307, -128, null]}, "seebeck_coefficient_by_axis_microvolt_per_K": {"best conducting": {"300 K": [-408, -217, -71, null], "600 K": [-499, -303, -128, null], "900 K": [-553, -356, -172, null]}, "second": {"300 K": [-408, -217, -70, null], "600 K": [-499, -303, -128, null], "900 K": [-552, -355, -170, null]}, "third": {"300 K": [-408, -217, -70, null], "600 K": [-498, -302, -126, null], "900 K": [-550, -353, -168, null]}}, "conductivity_over_relaxation_time_1e18_per_ohm_m_s": {"300 K": [0.054, 0.54, 5.2, null], "600 K": [0.053, 0.53, 5.1, null], "900 K": [0.052, 0.52, 5.1, null]}, "conductivity_over_relaxation_time_by_axis_1e18_per_ohm_m_s": {"best conducting": {"300 K": [0.056, 0.56, 5.4, null], "600 K": [0.055, 0.55, 5.3, null], "900 K": [0.054, 0.54, 5.3, null]}, "second": {"300 K": [0.056, 0.56, 5.4, null], "600 K": [0.055, 0.55, 5.3, null], "900 K": [0.054, 0.54, 5.3, null]}, "third": {"300 K": [0.05, 0.5, 4.8, null], "600 K": [0.049, 0.49, 4.8, null], "900 K": [0.048, 0.48, 4.6, null]}}, "fermi_level_above_the_conduction_band_bottom_eV": {"300 K": [-0.06, 0.01, 0.15, null], "600 K": [-0.17, -0.04, 0.13, null], "900 K": [-0.3, -0.12, 0.1, null]}, "conductivity_mass_in_electron_masses": {"300 K": [0.52, 0.52, 0.54, null], "600 K": [0.53, 0.54, 0.55, null], "900 K": [0.55, 0.55, 0.56, null]}, "seebeck_mass_in_electron_masses": {"300 K": [0.52, 0.52, 0.52, null], "600 K": [0.52, 0.52, 0.52, null], "900 K": [0.52, 0.52, 0.53, null]}, "highest_power_factor_over_relaxation_time_1e10_W_per_m_K2_s": {"300 K": 3.0, "600 K": 8.3, "900 K": 15}, "doping_at_that_power_factor_per_cm3": {"300 K": 3e+19, "600 K": 9e+19, "900 K": 2e+20}, "seebeck_coefficient_at_that_power_factor_microvolt_per_K": {"300 K": -131, "600 K": -132, "900 K": -131}, "gap_of_these_bands_eV": 6.89}, "structure": {"cell": {"a": 14.35, "b": 8.283, "c": 5.031, "beta": 97.24}, "sites": [["Na", "4e", 0, 0.6416, 0.25], ["Li", "4e", 0, 0.0079, 0.25], ["H", "8f", 0.0847, 0.3051, 0.2692], ["H", "8f", 0.1566, 0.3967, 0.4733], ["Si", "8f", 0.1862, 0.0977, 0.0606], ["O", "4c", 0.25, 0.25, 0], ["O", "8f", 0.0761, 0.1299, 0.0131], ["O", "8f", 0.0905, 0.3916, 0.4021], ["O", "8f", 0.2199, 0.0498, 0.3754]], "relaxed_in": "r²SCAN", "starting_structure": "a measured one from the Crystallography Open Database"}, "ground_state": {"method": "r²SCAN", "program": "dft", "energy_above_hull_meV_per_atom": 0, "magnetic_order": "none"}, "notes_on_the_results": {"notes": ["The bands are r²SCAN's, corrected by a fit to HSE06's own levels at 36 k-points. Near the edges the fit misses a point that is left out of it by about 2 meV, on average.", "The bands have a gap of 6.89 eV, against a gap of 5.73 eV in r²SCAN with spin–orbit coupling.", "Within 0.3 eV of their bottom, the conduction bands have minima at Γ (one valley).", "A null Seebeck coefficient at one doping is where the Fermi level would lie over 0.5 eV beyond the gap, which wasn't calculated."]}, "run_times": {"this_property": ["r²SCAN+SOC single point with band energies, 4 runs (30 atoms, 36 k-points): from 12 s (bands at 6 k-points) to 51 s (bands at 96 k-points) on 16 vCPUs (AMD EPYC), summing to 1.7 min.", "Gaussian-process model of a hybrid's correction to the bands, 3 runs: 1 to 2 s each on 4 vCPUs, summing to 4 s.", "HSE06+SOC single point with band energies, 2 runs (30 atoms, 12 k-points, light settings): 1.7 min (bands at 12 k-points) and 1.9 min (bands at 18 k-points) on 16 vCPUs (AMD EPYC).", "BoltzTraP2, band interpolation and Boltzmann transport (30 atoms, 15 bands, 136 irreducible k-points): 7 s on 4 vCPUs (AMD EPYC).", "BoltzTraP2, band interpolation and search for valleys (30 atoms, 15 bands, 136 irreducible k-points): 3 s on 4 vCPUs (AMD EPYC).", "Together these used 87 vCPU-minutes."]}}